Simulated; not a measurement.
{"formula": "LaY2ScSe6", "space_group": "R3", "property": "dielectric response", "method": {"name": "r²SCAN perturbation theory for the field, and r²SCAN+rVV10 finite displacements for the vibrations, at 0 K", "program": "dft", "known_error": "In our tests against measurements, in r²SCAN, electronic permittivities over 5, in transition metals' compounds, were typically 16% too high (12 crystals), and static ones under 20 in those compounds were 13% off (10, mostly measured at room temperature)."}, "notes": ["The indices and the reflectance, at normal incidence, hold well below the gap and above the vibrations, and the polarisability is by Clausius and Mossotti's relation. A single permittivity is a mean over directions, and the single index and the reflectance follow from the mean electronic permittivity. The principal indices are listed lowest first, and the birefringence is their spread.", "Tensors have x along a and y in the plane of a and b, and a Born tensor is that of the atom at its site's listed position, with a row for each direction of the field. An element's sites are numbered in the structure's order.", "The listed frequencies are harmonic, at Γ and transverse, with each degenerate set given once. Stability away from Γ wasn't calculated.", "The static permittivity is for a cell that keeps its shape, so it leaves out any part from a piezoelectric strain.", "The remaining notes are on the crystal's structure and ground state.", "The gap in r²SCAN+rVV10 is typically 20 to 30% too narrow, by our tests."], "values": {"static_permittivity": 17.4, "electronic_permittivity": 6.79, "ionic_permittivity": 10.6, "refractive_index": 2.61, "principal_refractive_indices": [2.603, 2.608, 2.608], "birefringence": 0.006, "reflectance_below_the_gap": 0.198, "electronic_polarisability_Å3_per_formula_unit": 44.8, "static_permittivity_tensor": [[17.4, 0, 0], [0, 17.4, 0], [0, 0, 17.4]], "electronic_permittivity_tensor": [[6.8, 0, 0], [0, 6.8, 0], [0, 0, 6.77]], "born_charges_e": [{"site": "La", "mean": 4.37, "tensor": [[4.5, 0.36, 0], [-0.36, 4.5, 0], [0, 0, 4.11]]}, {"site": "Y1", "mean": 3.93, "tensor": [[4.12, -0.23, 0], [0.23, 4.12, 0], [0, 0, 3.55]]}, {"site": "Y2", "mean": 4.05, "tensor": [[4.0, 0.11, 0], [-0.11, 4.0, 0], [0, 0, 4.15]]}, {"site": "Sc", "mean": 4.08, "tensor": [[4.09, -0.22, 0], [0.22, 4.09, 0], [0, 0, 4.06]]}, {"site": "Se1", "mean": -2.74, "tensor": [[-2.8, -0.22, 0.95], [-0.22, -2.77, -0.37], [1.09, -0.51, -2.64]]}, {"site": "Se2", "mean": -2.74, "tensor": [[-3.11, 0.03, 0.02], [0.04, -2.46, 0.81], [0.06, 1.04, -2.65]]}], "infrared_active_frequencies_cm-1": [58, 79, 87, 93, 99, 101, 127, 137, 142, 160, 163, 172, 176, 189, 193, 202, 203, 225], "permittivity_that_each_adds": [0.21, 0.14, 0.96, 0.54, 0.8, 0.12, 0.53, 0.0, 0.13, 1.78, 2.16, 0.01, 0.85, 0.18, 1.03, 0.13, 0.71, 0.33], "other_optical_frequencies_cm-1": [], "highest_polar_longitudinal_frequency_cm-1": 268}, "structure": {"cell": {"a": 7.167, "c": 19.195}, "sites": [["La", "3a", 0, 0, 0], ["Y", "3a", 0, 0, 0.2009], ["Y", "3a", 0, 0, 0.7089], ["Sc", "3a", 0, 0, 0.5116], ["Se", "9b", 0.0081, 0.3584, 0.7744], ["Se", "9b", 0.055, 0.6898, 0.2715]], "relaxed_in": "r²SCAN+rVV10", "starting_structure": "a calculated one from the Alexandria database"}, "ground_state": {"method": "r²SCAN+rVV10", "program": "dft", "energy_above_hull_meV_per_atom": 90, "magnetic_order": "none"}, "notes_on_the_results": {"notes": ["Of the 10.6 that the ions add to the mean permittivity, 2.16 comes from the vibration at 163 cm⁻¹ (kinetic energy 65% Se, 20% La and 15% Y), 1.78 from that at 160 cm⁻¹ (54% Se, 29% Y and 13% La) and 1.03 from that at 193 cm⁻¹ (60% Se, 22% Y and 12% Sc). The lowest vibration that adds 0.1 or more is at 58 cm⁻¹ (58% Se, 25% La and 14% Y), and adds 0.21. The polar vibrations' mean frequency, weighted by what each adds and taken over inverse squares, is 128 cm⁻¹.", "The lowest optical vibration's kinetic energy is 58% Se, 25% La and 14% Y, and the highest one's 64% Sc and 25% Y."]}, "run_times": {"this_property": ["r²SCAN+rVV10 finite-difference Γ-point phonons with their ground state (10 atoms, 4×4×4 k-mesh): 2.6 min on 16 vCPUs (Intel Xeon).", "r²SCAN DFPT permittivity and Born charges with their ground state (10 atoms, 4×4×4 k-mesh, further k-points of its own for the field's response): 13 s on 16 vCPUs (AMD EPYC).", "Together these used 45 vCPU-minutes."]}}